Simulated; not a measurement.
{"material": "YGa on AlGaAs₂(110)", "family": "metallic compounds on III–V and II–VI semiconductors", "design": {"semiconductor": "AlGaAs2", "face": "(110)", "contact": "YGa"}, "name": "YGa on AlGaAs₂(110)", "semiconductor": "AlGaAs2", "semiconductor_face": "(110)", "contact": "YGa", "contact_structure": "relaxed from COD 2310244", "contact_space_group": "Cmcm", "spin": "none, so any magnetic order is left out", "terminating_element": null, "segregated_element": null, "method": "Periodic cells of alternating semiconductor and contact, each with two interfaces and its own orientation of the contact, which takes the strain. The learned potential PET-MAD chose each cell's endings and arrangement. Our DFT code then relaxed all but the semiconductor's middle in r²SCAN (PAW, 480 eV). A barrier joins r²SCAN's Fermi level to the bulk's HSE06 band edges through the electrostatic potential in that middle, with spin–orbit coupling in the valence edge. It and the interface energy are means of the cell's two interfaces. The interface energy is against the bulk semiconductor and the strained contact, whose strain energy is the learned potential's, at the chemical potentials given, which are in the middle of any range that is left free, and against the pure element for any added atoms. That with no reservoir has each cell at the potentials that favour it least, of those that the two crystals allow with the difference between the two mixed elements held as given. A relaxation has settled once its forces are under 0.12 eV/Å and the next step promises under 0.03 eV, or once they are under 0.35 eV/Å and two steps have gained under 0.03 eV.", "check_against_measurements": {"summary": "This method failed its comparison with measurements on such contacts. Against 47 published barriers of cleanly laid contacts on III–V crystals, nearly all pure metals and two on an antimony-covered face, it was 0.30 eV off (root mean square), and 0.19 eV too low on average. The difference between two contacts on one crystal was 0.22 eV off, which is worse than the 0.17 eV of predicting none, though the difference between two semiconductors under one metal did beat that. These compounds, the ordered alloys and interface energies are unchecked. So these values are this method's, and aren't known to be a real contact's.", "properties": {}}, "notes": ["arsenic's chemical potential is against its layers as r²SCAN relaxed them, which lie much further apart than in grey arsenic", "every interface is clean and at 0 K; the search lets the outer 3 to 4 Å of each crystal mix, which for a reactive metal can take up most or all of the contact, as that may be only 11 Å thick", "the search is short and can miss the lowest arrangement, and the barriers have no image lowering or band bending", "the k-mesh is shifted to leave out the zone's centre, so states at a band's very edge aren't sampled; a negative barrier means that the Fermi level lies in the band, and its size is rough", "VASP supplied the band edges' small steps from the k-mesh to the true extrema, and the spin–orbit shift", "the two mixed elements' chemical potentials differ as the energies of formation of AlAs and GaAs do, or as nearly as the contact allows", "AlGaAs₂ is an ordered crystal, which stands for the alloy with equal parts", "a parent compound's calculated gap is 0.2 to 0.4 eV too narrow, so this crystal's is probably narrower than the real alloy's"], "caution": "Some of these results are doubtful; see the notes after them.", "electron_barrier_eV": 0.42, "hole_barrier_eV": 1.32, "hse06_band_gap_eV": 1.74, "interface_energy_J_per_m2": -0.48, "interface_energy_with_no_reservoir_J_per_m2": 0.15, "values_are": "means over the cells", "cells_without_a_result": 0, "barrier_standard_error_eV": 0.21, "barrier_standard_error_is": "from the difference between a cell's two interfaces", "chemical_potentials_against_the_elements_eV": {"Al": -0.79, "Ga": -0.45, "As": -0.45, "Y": -1.11}, "cells": [{"contact_face": "(110)", "contact_strains_percent": [-1.3, -2.9], "area_angstrom2": 45.5, "formula": "Al12As28Ga26Y18", "electron_barrier_eV": 0.37, "hole_barrier_eV": 1.37, "interface_energy_J_per_m2": -0.57, "rough_electron_barriers_at_the_semiconductors_upper_and_lower_faces_from_the_field_in_its_middle_eV": [0.6, 0.13], "depth_of_the_deepest_atom_whose_bonding_differs_from_the_bulks_angstrom": 4.0, "k_mesh": [4, 4, 1], "largest_force_eV_per_angstrom": 0.057, "relaxation_settled": true, "thickest_mixed_layer_angstrom": 1.9, "contact_atoms": 30, "contact_atoms_over_3.6_angstrom_from_the_semiconductors": 20, "structure_from_the_learned_potential": {"lattice_angstrom": [[4.015, 5.667, 0.0], [-4.015, 5.667, 0.0], [1.996, -2.72, 42.078]], "species": ["Ga", "Ga", "Ga", "Ga", "Y", "Y", "Y", "Y", "As", "As", "As", "Y", "Y", "As", "Ga", "Ga", "As", "As", "Al", "Al", "Ga", "As", "Ga", "As", "Al", "Al", "As", "As", "Ga", "As", "Ga", "As", "Al", "Al", "As", "As", "Ga", "As", "Ga", "As", "Al", "Al", "As", "As", "Ga", "As", "Ga", "As", "As", "As", "Al", "Al", "Ga", "Ga", "As", "As", "Al", "Al", "As", "As", "As", "As", "Ga", "Ga", "Y", "Y", "Y", "Y", "Ga", "Ga", "Ga", "Ga", "Y", "Y", "Y", "Y", "Ga", "Ga", "Ga", "Ga", "Y", "Y", "Y", "Y"], "cartesian_positions_angstrom": [[0.0, 3.101, -16.125], [0.0, 8.768, -16.125], [2.008, 7.347, -15.336], [-2.006, 7.347, -15.336], [2.007, 4.564, -14.487], [-2.007, 4.564, -14.487], [-0.0, 1.825, -12.928], [-0.001, 7.492, -12.928], [-0.001, 10.327, -12.517], [-0.001, 4.66, -12.517], [-2.009, 7.48, -10.598], [-2.008, 4.646, -10.592], [2.008, 4.646, -10.592], [2.007, 7.48, -10.598], [-0.005, 1.146, -9.03], [-0.005, 6.816, -9.03], [-0.003, 4.365, -8.204], [-0.003, 10.029, -8.205], [-2.017, 8.402, -8.084], [2.003, 8.402, -8.084], [4.015, 5.667, -6.022], [-2.007, 7.089, -6.022], [0.0, 5.667, -6.022], [2.007, 7.089, -6.022], [2.007, 2.833, -4.015], [2.007, 8.5, -4.015], [0.0, 9.911, -4.015], [0.0, 4.245, -4.015], [4.015, 5.667, -2.007], [-2.007, 7.089, -2.007], [0.0, 5.667, -2.007], [2.007, 7.089, -2.007], [-2.007, 8.5, 0.0], [2.007, 8.5, 0.0], [0.0, 9.911, 0.0], [0.0, 4.245, 0.0], [4.015, 5.667, 2.007], [-2.007, 7.089, 2.007], [0.0, 5.667, 2.007], [2.007, 7.089, 2.007], [-2.007, 8.5, 4.015], [2.007, 8.5, 4.015], [0.0, 9.911, 4.015], [0.0, 4.245, 4.015], [4.015, 5.667, 6.022], [-2.007, 7.089, 6.022], [0.0, 5.667, 6.022], [2.007, 7.089, 6.022], [-0.003, 9.905, 8.044], [-0.003, 4.239, 8.044], [-2.011, 8.499, 8.015], [2.004, 8.499, 8.015], [-0.005, 5.674, 10.038], [-0.005, 11.341, 10.038], [-2.011, 7.086, 10.031], [2.003, 7.087, 10.031], [-2.015, 8.507, 12.013], [2.0, 8.507, 12.013], [-0.007, 4.259, 12.093], [-0.007, 9.926, 12.093], [-2.019, 7.112, 14.03], [1.995, 7.112, 14.03], [-0.01, 11.174, 14.27], [-0.01, 5.507, 14.27], [-0.014, 2.859, 15.606], [-0.014, 8.526, 15.606], [1.994, 5.768, 16.665], [-2.021, 5.768, 16.665], [-2.019, 8.68, 17.848], [1.996, 8.68, 17.848], [-0.012, 1.498, 18.38], [-0.012, 7.165, 18.38], [-0.011, 4.391, 19.633], [-0.011, 10.058, 19.633], [1.995, 7.331, 20.716], [-2.02, 7.331, 20.716], [1.997, 4.546, 21.907], [-2.018, 4.546, 21.907], [-0.011, 8.728, 22.513], [-0.011, 3.061, 22.513], [-0.01, 5.941, 23.716], [-0.01, 0.274, 23.716], [-2.019, 3.236, 24.804], [1.996, 3.236, 24.804]]}, "structure_relaxed_in_r2scan": {"lattice_angstrom": [[4.015, 5.667, 0.0], [-4.015, 5.667, 0.0], [1.992, -2.712, 42.056]], "species": ["Ga", "Ga", "Ga", "Ga", "Y", "Y", "Y", "Y", "As", "As", "As", "Y", "Y", "As", "Ga", "Ga", "As", "As", "Al", "Al", "Ga", "As", "Ga", "As", "Al", "Al", "As", "As", "Ga", "As", "Ga", "As", "Al", "Al", "As", "As", "Ga", "As", "Ga", "As", "Al", "Al", "As", "As", "Ga", "As", "Ga", "As", "As", "As", "Al", "Al", "Ga", "Ga", "As", "As", "Al", "Al", "As", "As", "As", "As", "Ga", "Ga", "Y", "Y", "Y", "Y", "Ga", "Ga", "Ga", "Ga", "Y", "Y", "Y", "Y", "Ga", "Ga", "Ga", "Ga", "Y", "Y", "Y", "Y"], "cartesian_positions_angstrom": [[-0.0, 3.06, -16.086], [-0.0, 8.727, -16.086], [2.007, 7.349, -15.277], [-2.007, 7.349, -15.277], [2.007, 4.55, -14.452], [-2.008, 4.55, -14.452], [-0.0, 1.793, -12.87], [-0.0, 7.459, -12.87], [-0.0, 10.299, -12.498], [-0.0, 4.632, -12.498], [-2.008, 7.459, -10.522], [-2.008, 4.615, -10.598], [2.007, 4.615, -10.598], [2.006, 7.459, -10.522], [-0.001, 1.154, -8.988], [-0.001, 6.821, -8.988], [-0.001, 4.356, -8.166], [-0.001, 10.023, -8.166], [-2.01, 8.422, -8.09], [2.005, 8.422, -8.09], [4.015, 5.667, -6.022], [-2.007, 7.089, -6.022], [0.0, 5.667, -6.022], [2.007, 7.089, -6.022], [2.007, 2.833, -4.015], [2.007, 8.5, -4.015], [0.0, 9.911, -4.015], [0.0, 4.245, -4.015], [4.015, 5.667, -2.007], [-2.007, 7.089, -2.007], [0.0, 5.667, -2.007], [2.007, 7.089, -2.007], [-2.007, 8.5, 0.0], [2.007, 8.5, 0.0], [0.0, 9.911, 0.0], [0.0, 4.245, 0.0], [4.015, 5.667, 2.007], [-2.007, 7.089, 2.007], [0.0, 5.667, 2.007], [2.007, 7.089, 2.007], [-2.007, 8.5, 4.015], [2.007, 8.5, 4.015], [0.0, 9.911, 4.015], [0.0, 4.245, 4.015], [4.015, 5.667, 6.022], [-2.007, 7.089, 6.022], [0.0, 5.667, 6.022], [2.007, 7.089, 6.022], [-0.004, 9.914, 8.031], [-0.004, 4.247, 8.031], [-2.011, 8.498, 8.03], [2.003, 8.498, 8.03], [-0.007, 5.666, 10.047], [-0.007, 11.332, 10.047], [-2.015, 7.083, 10.026], [2.0, 7.083, 10.026], [-2.018, 8.515, 12.017], [1.997, 8.515, 12.017], [-0.011, 4.26, 12.07], [-0.011, 9.927, 12.07], [-2.021, 7.093, 14.006], [1.993, 7.093, 14.006], [-0.014, 11.18, 14.254], [-0.014, 5.514, 14.254], [-0.015, 2.893, 15.61], [-0.015, 8.559, 15.61], [1.993, 5.786, 16.634], [-2.022, 5.786, 16.634], [-2.022, 8.685, 17.84], [1.992, 8.685, 17.84], [-0.015, 1.512, 18.382], [-0.015, 7.178, 18.382], [-0.015, 4.413, 19.654], [-0.015, 10.08, 19.654], [1.992, 7.324, 20.675], [-2.022, 7.324, 20.675], [1.992, 4.541, 21.925], [-2.023, 4.541, 21.925], [-0.016, 8.717, 22.514], [-0.016, 3.051, 22.514], [-0.016, 5.926, 23.758], [-0.016, 0.259, 23.758], [-2.023, 3.225, 24.785], [1.992, 3.225, 24.785]]}}, {"contact_face": "(010)", "contact_strains_percent": [2.8, -6.0], "area_angstrom2": 68.3, "formula": "Al18As39Ga34Y25", "electron_barrier_eV": 0.47, "hole_barrier_eV": 1.27, "interface_energy_J_per_m2": -0.38, "rough_electron_barriers_at_the_semiconductors_upper_and_lower_faces_from_the_field_in_its_middle_eV": [0.12, 0.82], "depth_of_the_deepest_atom_whose_bonding_differs_from_the_bulks_angstrom": 4.4, "k_mesh": [6, 2, 1], "largest_force_eV_per_angstrom": 0.069, "relaxation_settled": true, "thickest_mixed_layer_angstrom": 3.6, "contact_atoms": 41, "contact_atoms_over_3.6_angstrom_from_the_semiconductors": 21, "structure_from_the_learned_potential": {"lattice_angstrom": [[0.0, 5.667, 0.0], [-12.044, 0.0, 0.0], [-1.209, -0.534, 39.832]], "species": ["Ga", "Ga", "Ga", "Ga", "Y", "Y", "Y", "Y", "As", "Al", "Al", "As", "As", "Y", "Ga", "Y", "Al", "Y", "As", "Y", "As", "As", "Ga", "Ga", "Al", "Al", "As", "As", "As", "Al", "Ga", "As", "Ga", "As", "Ga", "As", "Al", "Al", "Al", "As", "As", "As", "Ga", "As", "Ga", "As", "Ga", "As", "Al", "Al", "Al", "As", "As", "As", "Ga", "As", "Ga", "As", "Ga", "As", "Al", "Al", "Al", "As", "As", "As", "Ga", "As", "Ga", "As", "Ga", "As", "Al", "As", "As", "As", "Al", "Al", "As", "As", "Ga", "Ga", "Ga", "Y", "Y", "As", "Y", "Y", "As", "As", "As", "Y", "Y", "Y", "Y", "Y", "Ga", "Ga", "Ga", "Ga", "Ga", "Ga", "Ga", "Ga", "Y", "Y", "Y", "Y", "Y", "Y", "Y", "Y", "Ga", "Ga", "Ga", "Ga"], "cartesian_positions_angstrom": [[-6.83, 2.891, -16.405], [-3.832, 5.725, -16.264], [-9.841, 5.704, -16.281], [-0.761, 2.712, -16.016], [-0.913, 5.524, -15.3], [-9.738, 2.987, -15.231], [-6.856, 5.641, -15.141], [-3.74, 2.932, -15.088], [-6.372, 2.657, -14.043], [-3.952, 5.836, -13.787], [-10.13, 0.383, -13.819], [-0.126, 4.888, -12.644], [-8.359, 4.772, -12.586], [-0.366, 2.074, -12.459], [-2.722, 4.113, -12.441], [-8.22, 1.921, -12.078], [-3.699, 1.834, -11.777], [-5.644, 4.541, -11.559], [-5.867, 1.753, -10.444], [-10.37, 4.784, -10.446], [-10.313, 1.923, -10.171], [-1.851, 1.564, -10.09], [-2.896, 5.097, -10.099], [-8.054, 1.106, -8.987], [-6.082, 2.768, -8.125], [-1.997, 2.851, -7.998], [-8.1, 4.337, -8.153], [-0.071, 4.398, -8.101], [-4.047, 4.254, -8.073], [-10.189, 2.927, -7.882], [-8.029, 0.0, -6.022], [-10.037, 1.422, -6.022], [-4.015, 0.0, -6.022], [-6.022, 1.422, -6.022], [0.0, 0.0, -6.022], [-2.007, 1.422, -6.022], [-10.037, 2.833, -4.015], [-6.022, 2.833, -4.015], [-2.007, 2.833, -4.015], [-8.029, 4.245, -4.015], [-4.015, 4.245, -4.015], [0.0, 4.245, -4.015], [-8.029, 0.0, -2.007], [-10.037, 1.422, -2.007], [-4.015, 0.0, -2.007], [-6.022, 1.422, -2.007], [0.0, 0.0, -2.007], [-2.007, 1.422, -2.007], [-10.037, 2.833, 0.0], [-6.022, 2.833, 0.0], [-2.007, 2.833, 0.0], [-8.029, 4.245, 0.0], [-4.015, 4.245, 0.0], [0.0, 4.245, 0.0], [-8.029, 0.0, 2.007], [-10.037, 1.422, 2.007], [-4.015, 0.0, 2.007], [-6.022, 1.422, 2.007], [0.0, 0.0, 2.007], [-2.007, 1.422, 2.007], [-10.037, 2.833, 4.015], [-6.022, 2.833, 4.015], [-2.007, 2.833, 4.015], [-8.029, 4.245, 4.015], [-4.015, 4.245, 4.015], [0.0, 4.245, 4.015], [-8.029, 0.0, 6.022], [-10.037, 1.422, 6.022], [-4.015, 0.0, 6.022], [-6.022, 1.422, 6.022], [0.0, 0.0, 6.022], [-2.007, 1.422, 6.022], [-2.013, 3.2, 7.612], [-4.027, 4.356, 8.139], [-12.04, 4.357, 8.139], [-8.034, 4.277, 8.075], [-10.131, 2.834, 8.014], [-5.936, 2.835, 8.014], [-10.297, 1.508, 10.086], [-5.772, 1.502, 10.084], [-8.039, 5.728, 10.297], [-3.715, 5.619, 10.439], [-0.305, 5.61, 10.445], [-8.032, 2.951, 10.598], [-2.013, 5.179, 12.879], [-2.008, 2.347, 12.977], [-11.077, 2.264, 13.006], [-4.989, 2.261, 13.005], [-10.972, 5.078, 13.031], [-5.088, 5.075, 13.032], [-8.032, 2.381, 13.292], [-8.032, 5.225, 13.377], [-2.004, 2.293, 15.828], [-11.075, 5.125, 15.868], [-4.981, 5.124, 15.869], [-8.026, 2.309, 16.031], [-8.024, 5.143, 16.61], [-4.996, 2.29, 16.597], [-11.057, 2.291, 16.603], [-2.003, 5.13, 16.606], [-0.511, 0.884, 18.214], [-9.561, 3.734, 18.232], [-6.498, 0.882, 18.233], [-3.502, 3.706, 18.207], [-0.514, 3.713, 18.98], [-9.551, 0.889, 18.99], [-6.507, 3.728, 18.98], [-3.506, 0.873, 18.978], [-0.521, 0.873, 21.368], [-9.566, 3.75, 21.34], [-6.483, 0.896, 21.324], [-3.506, 3.693, 21.389], [-0.536, 3.674, 22.171], [-9.547, 0.903, 22.101], [-6.498, 3.744, 22.085], [-3.475, 0.888, 22.134]]}, "structure_relaxed_in_r2scan": {"lattice_angstrom": [[0.0, 5.667, 0.0], [-12.044, 0.0, 0.0], [-1.197, -0.549, 39.78]], "species": ["Ga", "Ga", "Ga", "Ga", "Y", "Y", "Y", "Y", "As", "Al", "Al", "As", "As", "Y", "Ga", "Y", "Al", "Y", "As", "Y", "As", "As", "Ga", "Ga", "Al", "Al", "As", "As", "As", "Al", "Ga", "As", "Ga", "As", "Ga", "As", "Al", "Al", "Al", "As", "As", "As", "Ga", "As", "Ga", "As", "Ga", "As", "Al", "Al", "Al", "As", "As", "As", "Ga", "As", "Ga", "As", "Ga", "As", "Al", "Al", "Al", "As", "As", "As", "Ga", "As", "Ga", "As", "Ga", "As", "Al", "As", "As", "As", "Al", "Al", "As", "As", "Ga", "Ga", "Ga", "Y", "Y", "As", "Y", "Y", "As", "As", "As", "Y", "Y", "Y", "Y", "Y", "Ga", "Ga", "Ga", "Ga", "Ga", "Ga", "Ga", "Ga", "Y", "Y", "Y", "Y", "Y", "Y", "Y", "Y", "Ga", "Ga", "Ga", "Ga"], "cartesian_positions_angstrom": [[-6.858, 2.922, -16.343], [-3.832, 5.721, -16.267], [-9.883, 5.733, -16.262], [-0.746, 2.717, -16.032], [-0.946, 5.532, -15.248], [-9.773, 2.993, -15.215], [-6.854, 5.657, -15.139], [-3.713, 2.948, -15.069], [-6.292, 2.607, -13.964], [-3.995, 5.86, -13.79], [-10.154, 0.364, -13.805], [-0.142, 4.92, -12.542], [-8.394, 4.769, -12.589], [-0.31, 2.11, -12.409], [-2.675, 4.158, -12.443], [-8.214, 1.908, -12.104], [-3.671, 1.842, -11.81], [-5.648, 4.483, -11.662], [-5.862, 1.739, -10.457], [-10.295, 4.811, -10.36], [-10.307, 1.946, -10.183], [-1.868, 1.556, -10.096], [-2.979, 5.135, -10.126], [-8.108, 1.222, -8.853], [-6.074, 2.775, -8.166], [-1.993, 2.849, -8.021], [-8.077, 4.37, -8.205], [-0.051, 4.376, -8.07], [-4.046, 4.248, -8.057], [-10.139, 2.933, -7.882], [-8.029, 0.0, -6.022], [-10.037, 1.422, -6.022], [-4.015, 0.0, -6.022], [-6.022, 1.422, -6.022], [0.0, 0.0, -6.022], [-2.007, 1.422, -6.022], [-10.037, 2.833, -4.015], [-6.022, 2.833, -4.015], [-2.007, 2.833, -4.015], [-8.029, 4.245, -4.015], [-4.015, 4.245, -4.015], [0.0, 4.245, -4.015], [-8.029, 0.0, -2.007], [-10.037, 1.422, -2.007], [-4.015, 0.0, -2.007], [-6.022, 1.422, -2.007], [0.0, 0.0, -2.007], [-2.007, 1.422, -2.007], [-10.037, 2.833, 0.0], [-6.022, 2.833, 0.0], [-2.007, 2.833, 0.0], [-8.029, 4.245, 0.0], [-4.015, 4.245, 0.0], [0.0, 4.245, 0.0], [-8.029, 0.0, 2.007], [-10.037, 1.422, 2.007], [-4.015, 0.0, 2.007], [-6.022, 1.422, 2.007], [0.0, 0.0, 2.007], [-2.007, 1.422, 2.007], [-10.037, 2.833, 4.015], [-6.022, 2.833, 4.015], [-2.007, 2.833, 4.015], [-8.029, 4.245, 4.015], [-4.015, 4.245, 4.015], [0.0, 4.245, 4.015], [-8.029, 0.0, 6.022], [-10.037, 1.422, 6.022], [-4.015, 0.0, 6.022], [-6.022, 1.422, 6.022], [0.0, 0.0, 6.022], [-2.007, 1.422, 6.022], [-2.008, 3.184, 7.655], [-4.026, 4.359, 8.135], [-12.034, 4.359, 8.136], [-8.03, 4.273, 8.054], [-10.126, 2.829, 8.024], [-5.934, 2.829, 8.024], [-10.249, 1.488, 10.077], [-5.813, 1.486, 10.076], [-8.03, 5.762, 10.281], [-3.729, 5.67, 10.43], [-0.285, 5.667, 10.437], [-8.03, 2.996, 10.596], [-2.011, 5.184, 12.903], [-2.007, 2.341, 12.915], [-11.043, 2.274, 13.04], [-5.017, 2.264, 13.041], [-10.982, 5.082, 13.001], [-5.075, 5.075, 13.001], [-8.03, 2.354, 13.262], [-8.028, 5.194, 13.393], [-2.002, 2.301, 15.81], [-11.079, 5.137, 15.856], [-4.976, 5.126, 15.858], [-8.029, 2.313, 16.013], [-8.028, 5.145, 16.583], [-4.997, 2.291, 16.571], [-11.056, 2.301, 16.571], [-2.007, 5.136, 16.582], [-0.511, 0.892, 18.186], [-9.569, 3.729, 18.203], [-6.488, 0.871, 18.205], [-3.499, 3.71, 18.188], [-0.506, 3.718, 18.961], [-9.522, 0.888, 18.992], [-6.531, 3.714, 18.978], [-3.511, 0.884, 18.96], [-0.525, 0.87, 21.283], [-9.581, 3.744, 21.311], [-6.506, 0.888, 21.296], [-3.48, 3.694, 21.338], [-0.528, 3.678, 22.137], [-9.544, 0.894, 22.092], [-6.489, 3.722, 22.057], [-3.472, 0.89, 22.118]]}}], "notes_on_the_results": {"notes": ["at electron barriers under 0.18 eV the Fermi level is inside r²SCAN's own conduction band, whose electrons may hold the barrier up", "in all of its cells the two crystals have mixed, so the interface isn't abrupt: the barrier there is that of the mixed layer found, and not of the contact's own crystal and face, and the interface energy includes the heat of that reaction, as far as this thin cell and short search let it go", "the search could add or remove atoms at the chemical potentials given, as if from a reservoir, and the interface energy includes what that gained; had the two crystals been their only source, with pure elements left over or the alloy's proportions shifted, the same cells would give 0.15 J/m², or less if those elements reacted in turn"]}, "run_times": ["structure search with the learned potential PET-MAD, 7 runs (84 to 161 atoms): 391 to 655 s each on 16 vCPUs (AMD EPYC).", "r²SCAN relaxation in our DFT code, 2 runs (84 to 116 atoms): 55 to 126 s each on 16 vCPUs (AMD EPYC).", "r²SCAN single point in our DFT code (84 atoms): 263 s on 16 vCPUs (AMD EPYC).", "r²SCAN single point in our DFT code (116 atoms): 109 s on 16 vCPUs (AMD EPYC)."]}